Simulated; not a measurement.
{"material": "amorphous Si₅₈Li₂₂B₂₀ oxide", "family": "silicate glasses and oxynitrides", "design": {"base": "Si", "second": "B", "second_percent": 20, "third": "Li", "third_percent": 22, "fourth": null, "fourth_percent": 0, "nitrogen": 0}, "nominal_atomic_percent": {"B": 7.78, "Li": 8.56, "O": 61.09, "Si": 22.57}, "method": "One cell of this glass, which learned potentials quenched from the melt and DFT then relaxed. One cell's values scatter about the glass's. Springs kept the hot anions from pairing. So fast a quench leaves more disorder than a real glass has, and the composition may really crystallise or unmix. VASP then calculated the cells in r²SCAN+rVV10 at one k-point, without spin. A cell counts as relaxed if no force is over 0.15 eV/Å. A learned potential proposes how the ions follow a strain or a field, and directions in which it slides are pinned. That can leave one cell's modulus a fifth too high. The moduli are Voigt's averages, an upper bound. Neighbours are counted within 1.32 times the cation's usual distance to its three nearest anions, and their means are over the cations. The mean bond length averages each kind of bond's median. The formation energy is from the elements' crystals and molecules, whose runs had their own cutoff and k-meshes, with no correction. The electrons' responses are plain r²SCAN's. The spectrum is of independent electrons on a finer mesh, with the empty bands raised by HSE06's shift. Tauc's line is fitted where α is 30,000 to 200,000 per cm, and no gap is given where it ends well below the cells' lowest transitions. The index is at 633 nm, from ε∞ in a finite field, with that spectrum's dispersion.", "check_against_measurements": {"summary": "Against measurements on dense films and bulk glasses of oxides and oxynitrides, this method's mean error, and its root-mean-square error in a change, were: density 1% low and 5% (45 cases); Young's modulus 18% low and 21% (29 cases); index 1% high and 3% (34 cases); dielectric constant κ 3% low and 37% (76 cases); Tauc gap 13% low and 23% (31 cases, and 1 with no value). Over amorphous materials of all sorts, they were 1% high and 2% for 50 bond lengths, and 1% high and 13% for 53 coordination numbers. No formation energy or thermal conductivity was compared.", "properties": {"density": {"bar": "met", "least_change_taken_as_resolved": "12%"}, "Young's modulus": {"bar": "missed, with an error in a change of 21% (23% among films), against a bar of 11% and 64% for predicting no change", "least_change_taken_as_resolved": "26%"}, "refractive index": {"bar": "missed, with an error in a change of 4.1% among films, against a bar of 3.5% and 19% for predicting no change", "least_change_taken_as_resolved": "7%"}, "dielectric constant κ": {"bar": "missed, with an error in a change of 37% (45% among films), against a bar of 15% and 90% for predicting no change", "least_change_taken_as_resolved": "57%"}, "Tauc gap": {"bar": "missed, with an error in a change of 23%, against a bar of 9% and 39% for predicting no change", "least_change_taken_as_resolved": "26%"}, "mean bond length": {"bar": "missed, with an error in a change of 2.7% among films, against a bar of 2% and 22% for predicting no change", "least_change_taken_as_resolved": "4%"}, "mean coordination number": {"bar": "missed, with an error in a change of 13% (15% among films), against a bar of 10% and 69% for predicting no change", "least_change_taken_as_resolved": "17%"}}}, "atoms_in_the_cell": {"B": 7, "Li": 9, "O": 59, "Si": 22}, "density_g_per_cm3": 2.282, "youngs_modulus_gpa": 66.215, "mean_coordination": 3.789, "mean_bond_length_angstrom": 1.67, "formation_energy_ev_per_atom": -2.819, "bulk_modulus_gpa": 42.886, "shear_modulus_gpa": 26.642, "failures": [], "structure_from_the_learned_potential": {"cubic_cell_side_angstrom": 10.752, "positions_angstrom": {"B": [[10.656, 1.63, 10.289], [10.161, 9.311, 0.716], [2.931, 8.564, 6.829], [2.547, 4.825, 6.93], [3.93, 2.285, 4.164], [7.814, 3.531, 7.129], [5.96, 2.989, 0.249]], "Li": [[0.161, 3.44, 1.229], [1.34, 6.242, 0.883], [4.792, 5.466, 7.89], [3.858, 5.607, 10.171], [4.648, 5.021, 4.738], [6.359, 0.096, 10.373], [4.087, 8.403, 4.451], [2.688, 6.453, 5.143], [3.507, 7.959, 9.497]], "O": [[8.739, 1.525, 4.699], [7.885, 7.234, 9.318], [6.946, 6.114, 4.614], [4.072, 6.625, 3.777], [10.523, 7.13, 8.554], [3.427, 5.355, 1.5], [0.506, 5.118, 2.066], [2.171, 3.492, 6.839], [6.056, 0.164, 6.262], [0.853, 1.601, 0.503], [7.615, 3.686, 3.753], [2.599, 2.038, 4.638], [3.671, 5.313, 6.378], [1.583, 5.654, 7.481], [7.26, 3.308, 10.72], [6.182, 8.845, 10.622], [10.074, 3.104, 3.029], [8.536, 8.158, 4.869], [0.564, 9.491, 1.39], [0.306, 1.969, 5.815], [8.438, 3.55, 8.355], [2.274, 7.609, 2.097], [5.369, 3.655, 1.253], [1.08, 4.258, 4.606], [2.802, 2.906, 1.252], [6.852, 2.625, 6.89], [7.989, 1.062, 9.4], [5.134, 6.912, 9.078], [2.835, 1.821, 9.586], [4.081, 9.331, 7.12], [6.471, 8.97, 8.012], [9.23, 10.336, 0.653], [8.936, 9.966, 3.131], [8.192, 1.563, 2.14], [6.804, 8.066, 2.806], [3.994, 3.656, 3.509], [9.517, 5.435, 4.158], [4.286, 4.091, 9.081], [2.645, 8.193, 5.613], [4.939, 2.374, 5.19], [4.637, 9.476, 2.52], [4.606, 1.695, 7.753], [9.102, 0.815, 7.127], [2.216, 8.224, 7.997], [8.201, 4.481, 6.238], [9.147, 9.405, 8.646], [10.282, 10.186, 5.321], [5.934, 8.464, 5.363], [4.255, 1.247, 3.191], [5.343, 1.987, 10.262], [4.857, 7.417, 1.274], [2.288, 10.033, 3.251], [9.762, 2.676, 10.43], [0.213, 8.315, 3.662], [2.101, 6.598, 9.931], [3.17, 0.279, 0.983], [10.597, 0.736, 9.281], [9.92, 8.136, 0.074], [6.74, 10.297, 1.573]], "Si": [[4.229, 2.518, 9.08], [9.851, 0.939, 5.714], [5.635, 9.417, 6.698], [8.296, 2.666, 9.687], [8.24, 10.711, 1.906], [9.349, 7.929, 9.304], [1.567, 2.923, 5.459], [8.071, 4.947, 4.691], [3.906, 3.855, 1.932], [1.399, 6.873, 8.518], [2.478, 1.6, 0.376], [6.365, 7.898, 9.272], [10.731, 4.59, 3.448], [3.603, 10.711, 2.54], [5.582, 1.708, 6.468], [5.859, 8.766, 1.6], [8.627, 2.469, 3.4], [9.692, 9.116, 4.271], [1.367, 8.845, 2.645], [9.195, 0.236, 8.602], [7.035, 7.735, 4.369], [3.73, 6.795, 2.248]]}}, "structure_relaxed_by_dft": {"cubic_cell_side_angstrom": 10.735, "positions_angstrom": {"B": [[10.64, 1.605, 10.292], [10.137, 9.3, 0.713], [2.903, 8.559, 6.787], [2.56, 4.819, 6.925], [3.935, 2.284, 4.163], [7.815, 3.531, 7.127], [5.951, 3.006, 0.251]], "Li": [[0.157, 3.41, 1.23], [1.361, 6.222, 0.879], [4.826, 5.434, 7.879], [3.875, 5.612, 10.153], [4.672, 5.025, 4.729], [6.332, 0.132, 10.353], [4.072, 8.42, 4.43], [2.675, 6.439, 5.12], [3.497, 7.961, 9.472]], "O": [[8.716, 1.521, 4.696], [7.865, 7.191, 9.297], [6.923, 6.101, 4.606], [4.079, 6.621, 3.77], [10.502, 7.122, 8.531], [3.403, 5.355, 1.495], [0.519, 5.101, 2.064], [2.189, 3.482, 6.835], [6.068, 0.162, 6.253], [0.853, 1.569, 0.527], [7.589, 3.684, 3.743], [2.6, 2.028, 4.633], [3.682, 5.315, 6.371], [1.587, 5.642, 7.473], [7.248, 3.328, 10.698], [6.187, 8.828, 10.6], [10.056, 3.094, 3.034], [8.516, 8.142, 4.864], [0.565, 9.48, 1.376], [0.302, 1.97, 5.813], [8.453, 3.553, 8.346], [2.272, 7.606, 2.096], [5.353, 3.673, 1.251], [1.084, 4.252, 4.61], [2.797, 2.894, 1.258], [6.848, 2.624, 6.904], [7.969, 1.069, 9.396], [5.116, 6.89, 9.066], [2.824, 1.813, 9.575], [4.069, 9.317, 7.065], [6.453, 8.938, 7.99], [9.208, 10.33, 0.651], [8.918, 9.956, 3.125], [8.162, 1.57, 2.129], [6.809, 8.039, 2.783], [3.988, 3.657, 3.509], [9.5, 5.43, 4.144], [4.279, 4.08, 9.071], [2.595, 8.193, 5.571], [4.944, 2.375, 5.19], [4.631, 9.444, 2.538], [4.602, 1.68, 7.745], [9.085, 0.813, 7.125], [2.204, 8.221, 7.967], [8.187, 4.479, 6.225], [9.106, 9.381, 8.636], [10.268, 10.169, 5.315], [5.921, 8.452, 5.34], [4.267, 1.243, 3.191], [5.336, 1.988, 10.255], [4.843, 7.411, 1.258], [2.281, 10.03, 3.248], [9.756, 2.665, 10.432], [0.203, 8.299, 3.644], [2.106, 6.607, 9.912], [3.186, 0.268, 0.982], [10.576, 0.71, 9.283], [9.879, 8.121, 0.08], [6.712, 10.287, 1.577]], "Si": [[4.22, 2.502, 9.069], [9.83, 0.938, 5.711], [5.629, 9.4, 6.677], [8.294, 2.677, 9.681], [8.216, 10.7, 1.902], [9.322, 7.905, 9.29], [1.57, 2.913, 5.46], [8.055, 4.941, 4.68], [3.892, 3.859, 1.933], [1.394, 6.87, 8.497], [2.475, 1.583, 0.385], [6.354, 7.872, 9.257], [10.72, 4.581, 3.447], [3.609, 10.691, 2.543], [5.588, 1.706, 6.466], [5.853, 8.75, 1.592], [8.601, 2.463, 3.394], [9.672, 9.102, 4.264], [1.361, 8.841, 2.638], [9.169, 0.229, 8.6], [7.02, 7.72, 4.35], [3.72, 6.793, 2.241]]}}, "run_times": ["melt and quench on the learned potential PET-MAD-S 1.6 (with VASP's single points, to correct its pressure), 6 runs (97 to 100 atoms): 3,934 to 5,098 s each on 4 vCPUs (Intel Xeon).", "r²SCAN+rVV10 relaxation in VASP, 6 runs (97 to 100 atoms): 182 to 364 s each on 16 vCPUs (AMD EPYC).", "r²SCAN response to a field in VASP, 4 runs (98 to 100 atoms): 695 to 961 s each on 16 vCPUs (AMD EPYC, Intel Xeon).", "r²SCAN response to a field in VASP (again, by damped steps, as the Born charges had missed their sum rule), 2 runs (98 atoms): 816 to 888 s each on 16 vCPUs (AMD EPYC, Intel Xeon).", "r²SCAN+rVV10 force constants in VASP, 4 runs (98 to 100 atoms): 299 to 426 s each on 16 vCPUs (AMD EPYC, Intel Xeon).", "r²SCAN+rVV10 elastic constants in VASP, 6 runs (97 to 100 atoms): 494 to 653 s each on 16 vCPUs (AMD EPYC, Intel Xeon).", "HSE06 levels in VASP, 4 runs (98 to 100 atoms): 50 to 108 s each on 16 vCPUs (AMD EPYC, Intel Xeon).", "r²SCAN optical spectrum in VASP, 4 runs (98 to 100 atoms): 212 to 631 s each on 16 vCPUs (AMD EPYC, Intel Xeon)."]}